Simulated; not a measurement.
{"formula": "Ca3Rh3Zn", "space_group": "Cmcm", "property": "optical response and colour of a metal", "method": {"name": "r²SCAN", "program": "dft", "known_error": "In our tests on 21 metals, its reflectance near 633 nm missed the measured one by 4 percentage points in the median, but by 19 to 28 in copper, TiN and AuAl₂, and in an earlier test by 38 in VN."}, "notes": ["The spectrum is that of independent particles, without local fields or spin–orbit coupling. The free electrons' damping isn't calculated, but taken as 0.1 eV. The transitions between bands are smeared by 0.1 eV, and their lifetimes, which would smooth peaks and dips, are left out.", "A reflectance is a flat surface's at normal incidence, and the colour is that of its mirror reflection in daylight. They and ε are means over polarisations. The film is free-standing and has that mean ε, and the sunlight is AM1.5G. The sphere is far smaller than the wavelength, and a value for a range is a mean over photon energy.", "The lowest plasmon is taken as the first energy at which ε₁ rises through zero with an ε₂ under 2, or under 5 if that zero is sharp. The strongest peak of energy loss can lie far higher. Over 8 eV ε₁ often grazes zero, so the plasmon can be many eV wide, and another zero could have counted. Its energy hasn't been tested against measurement."], "values": {"unscreened_plasma_energy_of_free_electrons_eV": 2.69, "least_unscreened_plasma_energy_over_polarisations_eV": 1.85, "polarisation_of_plasmon_and_onset": "along a", "lowest_plasmon_eV": 9.86, "interband_onset_eV": null, "reflectance_percent": {"450 nm": 52, "550 nm": 53, "633 nm": 54, "650 nm": 55}, "permittivity_at_633_nm": {"ε1": -1.6, "ε2": 18}, "interband_ε2": {"0.5 eV": 36, "0.75 eV": 38, "1 eV": 28, "1.25 eV": 29, "1.5 eV": 26, "2 eV": 18, "3 eV": 11, "5 eV": 4.2}, "plasmonic_quality_−ε1/ε2_at_633_nm": 0.09, "colour_CIELAB": {"L*": 78, "a*": 0, "b*": 2, "C*": 2}, "sunlight_absorbed_by_an_opaque_piece_percent": 45, "daylight_through_a_10_nm_film_percent": 27, "width_of_hyperbolic_range_eV": 0.0, "absorption_of_a_small_sphere_in_water_um2_per_um3": {"400 to 700 nm": 18, "700 to 1350 nm": 5.0}, "mean_interband_ε2_from_800_to_2500_nm": 31}, "structure": {"cell": {"a": 4.197, "b": 10.405, "c": 13.405}, "sites": [["Ca", "4c", 0, 0.0039, 0.25], ["Ca", "8f", 0, 0.2867, 0.1061], ["Rh", "4c", 0, 0.7032, 0.25], ["Rh", "8f", 0, 0.4267, 0.5885], ["Zn", "4a", 0, 0, 0]], "relaxed_in": "r²SCAN", "starting_structure": "a calculated one from the Alexandria database"}, "ground_state": {"method": "r²SCAN", "program": "dft", "energy_above_hull_meV_per_atom": 1, "magnetic_order": "none"}, "notes_on_the_results": {"notes": ["The free electrons' plasma energy is 2.69 eV (3.1 along a, 2.9 along b and 1.9 along c). The plasmon is given for light polarised along a, where the crystal conducts best. That polarisation's ε₁ first rises through zero at 0.72 eV, but with an ε₂ of 39 that is too damped to count as a plasmon. The lowest zero that is sharp, or has little loss, is the plasmon at 9.86 eV.", "Up to 8 eV, the mean ε₂ of the transitions between bands has a local peak of 39 at 0.6 eV. For light polarised along a, the ε₂ of the transitions between bands is already over 1 at 0.3 eV, the lowest energy that is looked at, so no onset is given. A clear window, in which it stays under 1 just above the plasmon, is looked for only where the plasmon lies under 5 eV.", "At 633 nm, by axis, ε is −5.0 + 22i along a, 3.7 + 17i along b and −3.6 + 17i along c. Depending on the polarisation, it reflects 60% along a, 47% along b and 55% along c, a contrast of 12 points by the unrounded values.", "The absorption of a small sphere of it in water has no strong, clear peak between 0.5 and 5 eV, but rises to 119 μm² per μm³ by 5 eV. The sphere's plasmon needs ε₁ near −3.5 and a small ε₂.", "From 1.33 eV to 2.61 eV, ε₁ is negative for one polarisation and positive for another, and that is the widest of several such stretches. But to count as hyperbolic it has to be larger in size than ε₂ in both, and no such range is 0.05 eV wide. Within that stretch it comes nearest at 1.66 eV, where ε is −0.80 + 28i along a, 6.2 + 20i along b and −7.3 + 24i along c."]}, "run_times": {"this_property": ["r²SCAN single point with independent-particle optics (14 atoms, 288 k-points, 144-point k-mesh for the optics, 239 bands, k·p interpolation between the k-points): 1.7 min on 16 vCPUs (AMD EPYC)."]}}